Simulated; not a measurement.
{"formula": "Sr6YAl(BO3)6", "space_group": "R-3", "property": "point defect", "of": {"defect": "Ho on Y's site"}, "method": {"name": "HSE06 supercell at one k-point, with the atoms held where r²SCAN left them after a search in PBEsol, and corrected for its size, with the 4f electrons of Ho held in the core, as many as Ho³⁺ has", "program": "VASP 6.6.1, with our DFT code for the band gap and the permittivities, and pydefect 0.10.1 for the correction", "known_error": "This sort of defect wasn't checked systematically, but donors' levels deeper than 0.1 eV were 0.3 eV from measured ones on average, and anion vacancies' 0.5 eV; any level at which the 4f shell of Ho gains or loses an electron is missing, and so is any charge that needs one."}, "notes": ["Charges from +2 to −2 were calculated, in a supercell of 128 atoms whose images lie 12.2 Å apart. There, at one mean-value k-point, away from Γ, VASP relaxed 16 defect structures with PBEsol, and then, with r²SCAN, the best at each charge that the defect held. A relaxation stops, often at its first step in the second functional, once it is predicted to gain under 4 meV more in the first or 8 meV in the second, and that gain is counted. One that runs out of steps may have up to 50 meV left. The size correction (after Kumagai and Oba) uses a static permittivity of 10.1 to 10.4 by axis.", "An electron that might trap itself beside it wasn't sought.", "The remaining notes are on the crystal's structure and ground state.", "The gap in r²SCAN is typically 20 to 30% too narrow, by our tests."], "caution": "Some of these results are doubtful; see the notes after them.", "structure": {"cell": {"a": 12.164, "c": 9.089}, "sites": [["Sr", "18f", 0.042, 0.4725, 0.3045], ["Y", "3a", 0, 0, 0], ["Al", "3b", 0, 0, 0.5], ["B", "18f", 0.0573, 0.1901, 0.244], ["O", "18f", 0.0088, 0.2633, 0.195], ["O", "18f", 0.0312, 0.8701, 0.151], ["O", "18f", 0.0413, 0.1494, 0.3884]], "relaxed_in": "r²SCAN", "starting_structure": "a calculated one from the Materials Cloud three-dimensional crystals database, as copied in the data set Massive Atomic Diversity"}, "values": {"stable_charges": null, "transition_levels": null}, "ground_state": {"method": "r²SCAN", "program": "our DFT code", "energy_above_hull_meV_per_atom": 0, "magnetic_order": "none"}, "notes_on_the_results": {"notes": ["VASP then ran HSE06 on four of the defect's structures and on the perfect cell, with the atoms held. Those are the states that were stable in r²SCAN or might become so, and the hybrid hasn't tested any other charge. The valence-band top is the perfect cell's highest level, moved by r²SCAN's step from its k-point to the true top, and the gap of 6.8 eV is HSE06's by our DFT code.", "Its levels in HSE06 aren't settled, since the study in r²SCAN, with self-interaction taken out, traps a hole on it, and the hybrid binds it less than that study does, and by under 0.6 eV if at all, on a structure from that study.", "Counting from the valence-band top, the study from r²SCAN's energies, in the same gap, has (+1/0) at 0.99 eV; (0/−2) at 6.19 eV. That study's energy at a charge of +1 isn't plain r²SCAN's, whose self-interaction tends to spread a carrier. The trapped hole's energy is taken from its orbital, as calculated in the same structure without that carrier. Not all of that study's levels are settled.", "These further numbers aren't settled. By HSE06's own states, at +1, 0, −1 and −2, (+1/0) lies 0.21 eV above the valence-band top, and (0/−2) lies 0.61 eV below the conduction-band bottom."]}, "run_times": {"this_property": ["Our DFT code, r²SCAN single point (32 atoms, 3×3×3 k-mesh): 13 s on 4 vCPUs (AMD EPYC).", "Our DFT code, HSE06 single point with band energies (32 atoms, 3×3×3 k-mesh, bands at 1 k-point): 1.7 min on 16 vCPUs (Intel Xeon).", "Our DFT code, r²SCAN single point with band energies (32 atoms, 4×4×4 k-mesh, bands at 4 k-points): 12 s on 16 vCPUs (Intel Xeon).", "Our DFT code, r²SCAN DFPT Γ-point phonons, permittivity and Born charges with their ground state (32 atoms, 3×3×3 k-mesh, further k-points of its own for the field's response): 59 s on 16 vCPUs (AMD EPYC).", "pydefect, finite-size charge corrections, 21 runs: 2 to 4 s each on 4 vCPUs, summing to 57 s.", "Its runs, timed or not, include those on the perfect crystal, and the semilocal search for the defect's structures."]}}